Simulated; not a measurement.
{"formula": "CdZn3Te4", "space_group": "P-43m", "property": "vacancy", "of": {"defect": "Zn vacancy", "charge": 0}, "method": {"name": "r²SCAN+rVV10 supercell, relaxed in a fixed cell", "program": "dft", "known_error": "In 25 pure metals the vacancy's energy was 0.3 eV from the measured one on average and up to 1.1 eV off, and five vacancies other than O's in compounds with a gap were 0.2 to 1.1 eV too low; no alloy or metallic compound was checked, and of magnetic compounds only two oxides, whose O vacancies were 0.3 and 0.9 eV too high."}, "notes": ["It is in a supercell of 64 atoms that repeats every 12.4 Å.", "In the compound the chemical potential of Zn is at most its element's, and wherever it is lower, the vacancy costs less by as much.", "A hybrid might put the form with bonded anions lowest, since a functional without exact exchange favours holes that are spread out. HSE with 34.5% exact exchange and spin–orbit coupling puts the Te–Te pair of CdTe's Cd vacancy 0.52 eV under the tetrahedral form (Kavanagh et al., arXiv:2103.00984).", "This functional tends to spread holes that may really be localised, with a distortion and a deep level, and no starting structure was made to localise a single one.", "Only the neutral defect was calculated, though in a crystal with a gap a charged one may cost less.", "The values leave out spin–orbit coupling.", "The remaining notes are on the crystal's structure and ground state.", "The gap in r²SCAN+rVV10 is typically 20 to 30% too narrow, by our tests.", "With spin–orbit coupling a gap in r²SCAN+rVV10 is usually too narrow, so it needn't be nearer the real one than the gap without."], "caution": "Some of these results are doubtful; see the notes after them.", "values": {"formation_energy_with_its_atom_put_in_its_element_eV": 2.54, "the_same_with_no_atom_moved_eV": 2.8, "element_as": "hcp Zn (space group P6_3/mmc)", "change_of_net_moment_muB": 0.0}, "structure": {"cell": {"a": 6.192}, "sites": [["Cd", "1a", 0, 0, 0], ["Zn", "3c", 0, 0.5, 0.5], ["Te", "4e", 0.2598, 0.2598, 0.2598]], "relaxed_in": "r²SCAN+rVV10", "starting_structure": "an ordered model of a disordered alloy, made by putting other elements into a structure from the Materials Project or the Crystallography Open Database and relaxing it with the learned potential PET-OMat"}, "ground_state": {"method": "r²SCAN+rVV10", "program": "dft", "energy_above_hull_meV_per_atom": 11, "magnetic_order": "none"}, "notes_on_the_results": {"notes": ["The energy with no atom moved is rough, since it adds the gain by relaxing as found on the relaxation's coarser k-points.", "Relaxing moves the nearest atoms: 4 Te by 0.17 Å inwards.", "The crystal's gap in r²SCAN+rVV10 is 1.57 eV, and the vacancy leaves 2.0 holes in the valence band or near it. Electrons or holes crowd the band of so small a cell, and an estimate of that, 0.07 eV, has been taken off the energy.", "The final run's finer k-points raised the vacancy's energy by 0.10 eV, which is included. A learned potential (PET-OMat) gave DFT its first guess, and found no other low minimum by pushing the atoms around this vacancy. Two further starting structures for DFT had a new bond between two of the vacancy's anions. Those gave no clearly lower form. Also relaxed: the same site from a starting structure with bonded anions, 0.51 eV higher (its largest move is Te's 0.77 Å and its shortest new contact is Te–Te at 2.85 Å)."]}, "run_times": {"this_property": ["The learned potential PET-OMat, relaxations of a supercell with a vacancy (63 atoms, 1 defect position): 23 s on 16 vCPUs (Intel Xeon).", "r²SCAN+rVV10 relaxation in a fixed cell, 4 runs (4 k-points): from 33 s (63 atoms, 4 steps) to 86 s (63 atoms, 8 steps) on 16 vCPUs (AMD EPYC), summing to 3.7 min.", "r²SCAN+rVV10 single point, 8 runs (63 atoms): from 23 s (4 k-points) to 94 s (4 k-points, spin-polarised) on 16 vCPUs (AMD EPYC), summing to 8.9 min.", "r²SCAN+rVV10 single point (8 atoms, 6×6×6 k-mesh): 13 s on 4 vCPUs (AMD EPYC).", "Together these used 3.5 vCPU-hours.", "Its runs, timed or not, include those on the perfect crystal, but not any shared ones behind its element's energy."]}}